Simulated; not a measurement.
{"formula": "La2Pt5B", "space_group": "I4mm", "property": "orbital make-up of the electronic states", "method": {"name": "r²SCAN, with Löwdin's projections of the states", "program": "our DFT code", "known_error": "In our tests on 61 crystals, our DFT code and VASP agreed within 0.05 eV on a centre and 1 point on a share nine times in ten, but another choice of orbitals often changes a share by 10 to 60% of itself, and typically moves a centre by 0.1 eV, or by 0.3 for an early metal's d and 0.7 for a metal's p."}, "notes": ["Our DFT code projects the states on free atoms' orbitals, made orthogonal by Löwdin's method, and our own script averages over energy, so counts and shares are approximate.", "A shell's centre is the mean energy of the middle 80% of its filled states, over all its element's atoms, and its marks are the means around their 10% and 90% points. Its count includes its share of the bonds, so a formally empty shell has one too.", "Energies are from the Fermi level, and states are counted down to −12 eV, or −17 for La 5d and B 2p. A shell may have gaps between its marks, so its centre is a mean and needn't be a level. Weight in a distant band can pull a mark far out, and the centre too.", "Densities of states are of both spins, and are converged to about 5%, except beside narrow peaks and in dips. Those at the Fermi level are averaged over about 0.1 eV, so beside a steep edge they take in its tail.", "The rest of the states lies in shells that aren't named, such as most elements' outer s, or in no orbital, as between the atoms. Most metals' empty p shells aren't projected on, so their neighbours' counts and shares take in part of that weight.", "The d shell of La is wide enough to take in part of the neighbours' states, so its weight in the filled states and at the Fermi level can be too high.", "The f shell of La is empty in the free atom, so its count is mixed in from other states, and its weight in the filled states and at the Fermi level depends much on the projection.", "These states are calculated without spin–orbit coupling, which would split Pt 5d."], "structure": {"cell": {"a": 5.765, "c": 9.504}, "sites": [["La", "4b", 0, 0.5, 0], ["Pt", "2a", 0, 0, 0.0534], ["Pt", "8c", 0.2492, 0.2492, 0.2537], ["B", "2a", 0, 0, 0.8282]], "relaxed_in": "r²SCAN", "starting_structure": "a calculated one from the Alexandria database"}, "values": {"filled_shells": {"La 5d": {"electrons_per_atom": 2.0, "centre_eV": -3.56, "lower_mark_eV": -6.1, "upper_mark_eV": -0.9}, "La 4f": {"electrons_per_atom": 0.2, "centre_eV": -2.7, "lower_mark_eV": -4.9, "upper_mark_eV": -0.5}, "Pt 5d": {"electrons_per_atom": 8.9, "centre_eV": -3.43, "lower_mark_eV": -5.4, "upper_mark_eV": -1.7}, "B 2p": {"electrons_per_atom": 2.5, "centre_eV": -4.42, "lower_mark_eV": -6.7, "upper_mark_eV": -0.8}}, "states_at_the_fermi_level_per_eV_per_atom": 0.23, "mean_states_per_eV_per_atom_in_ranges_from_the_fermi_level": {"−1.5 to 0 eV": 0.46, "−0.3 to 0 eV": 0.26, "0 to 0.3 eV": 0.21, "0 to 1.5 eV": 0.47}, "shares_at_the_fermi_level_percent": {"Pt 5d": 40, "La 5d": 18, "B 2p": 12, "La 4f": 4, "the rest": 26}, "states_at_the_fermi_level_per_eV_per_atom_of_its_element": {"La 5d": 0.16, "La 4f": 0.034, "Pt 5d": 0.15, "B 2p": 0.22}}, "ground_state": {"method": "r²SCAN", "program": "our DFT code", "energy_above_hull_meV_per_atom": 72, "magnetic_order": "none"}, "notes_on_the_results": {"notes": ["Within 1.5 eV of the Fermi level the density of states, per eV and atom and averaged over about 0.1 eV, is highest (0.88) at +1.40 eV. Within 1.5 eV of the Fermi level it is lowest (0.21) at +0.10 eV."]}, "run_times": {"this_property": ["Our DFT code, r²SCAN single point with density of states (8 atoms, 8×8×8 k-mesh, 14×14×14 k-mesh for the density of states): 26 s on 16 vCPUs (AMD EPYC)."]}}